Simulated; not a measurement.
{"formula": "MoSeBr3", "space_group": "P2/c", "property": "Bader charges", "method": {"name": "r²SCAN+U+rVV10 (U = 2.7 eV on Mo), with Bader's analysis of the density", "program": "our DFT code", "known_error": "In our tests on over 100 crystals, our DFT code's and VASP's mean charges of an element differed by 0.01 e in the median, and by about 0.3 e at most, in perchlorates, where our DFT code's match a calculation with all the electrons."}, "notes": ["Sites are numbered by element in the order of the structure's list, and are given only where an element's atoms differ by 0.05 e or more.", "A Bader charge is not an oxidation state: in a salt it's usually smaller, and in an alloy it also counts how the atoms share the space.", "Our own script averages the atoms' charges, and gives any maximum of the density on a bond between two like atoms of a non-metal or metalloid to those atoms.", "The remaining notes are on the crystal's structure and ground state.", "r²SCAN+U+rVV10 can choose the wrong magnetic order, or give one to a crystal that really has none."], "caution": "The crystal's structure or ground state is in some doubt; see the notes after the results.", "values": {"mean_charges_e": {"Mo": 1.48, "Se": -0.06, "Br": -0.48}, "charges_of_unlike_sites_e": {"Br1": -0.47, "Br2": -0.45, "Br3": -0.51}, "mean_basin_volumes_Å3": {"Mo": 14.0, "Se": 26.9, "Br": 32.7}}, "structure": {"cell": {"a": 6.579, "b": 6.75, "c": 12.799, "beta": 99.83}, "sites": [["Mo", "4g", 0.069, 0.1218, 0.1441], ["Se", "4g", 0.1673, 0.3909, 0.2929], ["Br", "4g", 0.1501, 0.2022, 0.5433], ["Br", "4g", 0.2554, 0.0805, 0.8067], ["Br", "4g", 0.3673, 0.2905, 0.0737]], "relaxed_in": "r²SCAN+U+rVV10 (U = 2.7 eV on Mo)", "starting_structure": "a calculated one from the Open Quantum Materials Database"}, "ground_state": {"method": "r²SCAN+U+rVV10", "program": "our DFT code", "energy_above_hull_meV_per_atom": 160, "magnetic_order": "antiferromagnetic"}, "notes_on_the_results": {"notes": ["The remaining notes are on the crystal's structure and ground state.", "A U works against bonds between atoms of Mo or W, and favours moments in their place. In this crystal, atoms of Mo or W have moments, and their polyhedra share edges or faces. Not all such neighbours really bond. But if these do, their moments, their couplings and the gap may be false, and a form with shorter bonds may be more stable.", "The gap in r²SCAN+U+rVV10 may be too narrow, but a U on Mo or W can also open a gap in a crystal that is really a metal."]}, "run_times": {"this_property": ["Our DFT code, r²SCAN+U+rVV10 single point with Bader charges (40 atoms, 45 k-points, spin-polarised): 3.0 min on 16 vCPUs (Intel Xeon)."]}}